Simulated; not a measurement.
{"formula": "PrOs4Sb12", "space_group": "Im-3", "property": "optical response and colour of a metal", "method": {"name": "r²SCAN", "program": "our DFT code", "known_error": "In our tests on 21 metals, its reflectance near 633 nm missed the measured one by 4 percentage points in the median, but by 19 to 28 in copper, TiN and AuAl₂, and in an earlier test by 38 in VN."}, "notes": ["The spectrum is that of independent particles, without local fields or spin–orbit coupling. The free electrons' damping isn't calculated, but taken as 0.1 eV. The transitions between bands are smeared by 0.1 eV, and their lifetimes, which would smooth peaks and dips, are left out.", "A reflectance is a flat surface's at normal incidence, and the colour is that of its mirror reflection in daylight. They and ε are means over polarisations. The film is free-standing and has that mean ε, and the sunlight is AM1.5G. The sphere is far smaller than the wavelength, and a value for a range is a mean over photon energy.", "The 4f electrons of Pr are held in the core, so every transition from or to them is missing.", "The lowest plasmon is taken as the first energy at which ε₁ rises through zero with an ε₂ under 2, or under 5 if that zero is sharp. The strongest peak of energy loss can lie far higher. Over 8 eV ε₁ often grazes zero, so the plasmon can be many eV wide, and another zero could have counted. Its energy hasn't been tested against measurement.", "The remaining notes are on the crystal's structure and ground state.", "Pr is calculated as trivalent, with its 4f electrons held in the core, so their moment and levels are left out. Its PAW file is pslibrary's, regenerated with an added f projector that was set by agreement with VASP.", "The ground state's values with spin–orbit coupling are our DFT code's without it, plus the changes that VASP finds in r²SCAN, since our DFT code can't add it with our PAW files that hold 4f electrons in the core."], "structure": {"cell": {"a": 9.365}, "sites": [["Pr", "2a", 0, 0, 0], ["Os", "8c", 0.25, 0.25, 0.25], ["Sb", "24g", 0, 0.1567, 0.34]], "relaxed_in": "r²SCAN", "starting_structure": "a calculated one from the Materials Project"}, "values": {"unscreened_plasma_energy_of_free_electrons_eV": 1.89, "lowest_plasmon_eV": 16.51, "interband_onset_eV": null, "reflectance_percent": {"450 nm": 52, "550 nm": 47, "633 nm": 46, "650 nm": 47}, "permittivity_at_633_nm": {"ε1": 16, "ε2": 17}, "interband_ε2": {"0.5 eV": 8.0, "0.75 eV": 2.2, "1 eV": 3.3, "1.25 eV": 19, "1.5 eV": 17, "2 eV": 16, "3 eV": 21, "5 eV": 13}, "colour_CIELAB": {"L*": 74, "a*": 0, "b*": -4, "C*": 4}, "sunlight_absorbed_by_an_opaque_piece_percent": 53, "daylight_through_a_10_nm_film_percent": 22, "absorption_of_a_small_sphere_in_water_um2_per_um3": {"400 to 700 nm": 7.2, "700 to 1350 nm": 2.4}, "mean_interband_ε2_from_800_to_2500_nm": 9.4}, "ground_state": {"method": "r²SCAN", "program": "our DFT code", "energy_above_hull_meV_per_atom": 0, "magnetic_order_without_4f_moments": "none"}, "notes_on_the_results": {"notes": ["The mean ε₁ first rises through zero at 0.48 eV, but with an ε₂ of 12 that is too damped to count as a plasmon. The lowest zero that is sharp, or has little loss, is the plasmon at 16.51 eV.", "Up to 8 eV, the mean ε₂ of the transitions between bands has local peaks of 20 at 1.4 eV, 24 at 2.7 eV and 24 at 3.5 eV. It is already over 1 at 0.3 eV, the lowest energy that is looked at, so no onset is given. A clear window, in which it stays under 1 just above the plasmon, is looked for only where the plasmon lies under 5 eV.", "Between 0.5 and 5 eV, a small sphere of it in water absorbs with its most prominent peak at 0.50 eV, where its cross-section for each volume is 4.1 μm² per μm³ and ε is 1.5 + 11i. By 5 eV that cross-section has risen further, to 42. The sphere's plasmon needs ε₁ near −3.5 and a small ε₂.", "The remaining notes are on the crystal's structure and ground state.", "The ground state's Fermi level lies about 0.6 eV below a gap of about 0.4 eV, with 1 hole between them for every 17 atoms."]}, "run_times": {"this_property": ["Our DFT code, r²SCAN single point with independent-particle optics (17 atoms, 6×6×6 k-mesh, 267 bands, k·p interpolation between the k-points): 3.2 min on 4 vCPUs (AMD EPYC)."]}}